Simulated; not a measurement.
{"step": "HCl* → Cl* + H*", "covered_by": "N*, 6 in the cell, or 6.0 a nm²", "face": "Rh(111)", "about": "Part of a network of reactions for the thermal atomic layer deposition of Rh on itself. The slab was cut from the crystal at rev-vdW-DF2's lattice (a = 3.811 Å), and is 6.6 Å thick, with its lowest 50% of atoms held. In rev-vdW-DF2's tests of this slab with Cl, CO and an adatom, a finer k-mesh than the energies' moved an energy of adsorption by up to 0.01 eV (0.6%), a wider cell (where the site was the same) by 0.04 eV (2.1%), and more held layers by 0.06 eV (3.0%), where the percentages are of those energies' mean size. The clean slab has no moment in rev-vdW-DF2, but r²SCAN+rVV10 has a magnetic state that is 3 meV an atom lower, which isn't used.", "method": "Plane-wave PAW DFT in our DFT code. rev-vdW-DF2 made the structures and vibrations, from starts that learned potentials proposed, and r²SCAN+rVV10, optB88-vdW and RPBE are single points on those structures. optB88-vdW is close kin to rev-vdW-DF2, so their agreement shows little. RPBE has no dispersion, so it binds large fragments too weakly, to the slab and to each other. A star marks what is adsorbed. Energies are electronic, with no zero-point energy unless they say so. PET-MAD ran with D3 dispersion. The slab is Rh64, with its lowest 32 atoms held, in a cell of 1.01 nm² by 22.5 Å, with a dipole correction. Its k-mesh is 2×2 shifted for structures and 3×3 shifted for energies, which are extrapolated from a Gaussian smearing of 0.2 eV. Each energy had a search for lower electronic states. rev-vdW-DF2's also tested for a magnet, and the other methods have spin only where it found one. In a bond or a structure the slab's atoms are marked (s) and the layer's (l), and z is from the slab's highest atom under the layer alone. Atoms count as bonded within 1.22 times the sum of their covalent radii plus 0.1 Å, and hollows of different stacking aren't told apart. Wavenumbers are with the slab held still, so by the reduced mass the stretch of a bond to one of its atoms is too low, by up to about half where that atom is much the lighter. The layer is held still too, so the stretch of a heavy atom's bond to one of its light atoms can be several times too low. The layer's copies are spectators, and whatever the equation names is added to them. Every structure has that same count, which stay whole on the slab but are arranged anew, and its energy is taken against the layer alone, as its own search arranged it, which needn't be the lowest way. What is added can squeeze the spectators into the rest of a small cell, which can cost more than on a wide face at this coverage. Only a metal atom that is added, bare or in a complex, may bond to spectators, and not if one of its ligands is their like. Any other bond to one counts as another species, and so as another step. Whether such a layer would form, or last at a process's temperature, isn't tested here. Each reactant and product is at its lowest found, in a cell of its own with the whole layer.", "the_layer_alone_in_rev-vdW-DF2": {"copies_by_their_bonds": {"N to 3 Rh": 6}}, "search": "The learned potential PET-MAD began 18 scans and 40 guesses with the bonds half made, tried tops in 32 further arrangements of the spectators, and refined the lowest. DFT tried 3 of its lowest paths, and a lower one may exist. Moves between sites, of the spectators too, are taken to be faster than the step.", "known_errors": ["Against 15 barriers of small molecules on Ru, Rh, Ir and NiAl, derived from measurements (three are those of functionals that match molecular beams, one of them RPBE), the mean absolute error was 0.41 eV (46% of the mean size) in rev-vdW-DF2, 0.50 (55%) in r²SCAN+rVV10, 0.35 (39%) in optB88-vdW and 0.16 (18%) in RPBE. On average rev-vdW-DF2 put the 7 from the gas 0.56 eV (77%) too low, the 5 splittings on the surface 0.29 eV (31%) too low and the 3 recombinations 0.28 eV (22%) too high. In rev-vdW-DF2, 29 differences between them of over 0.2 eV (0.87 on average) were 58% off, and 86% had the right sign. So rev-vdW-DF2 missed our pass mark (0.2 eV and 25%, with differences under 50% off and 85% right in sign). RPBE met it. Trends between faces are barely tested. No measured case had a halogen, a precursor or a large ligand, or was on Mo or a silicide.", "That check is of clean faces. Among spectators only two values were checked, water's binding among O on Ru and CO's barrier to burning among O on Rh (with 0.44 of a layer, against the measured 0.5), and the mean absolute error was 0.18 eV (20% of the mean size) in rev-vdW-DF2, 0.33 (37%) in r²SCAN+rVV10, 0.18 (21%) in optB88-vdW and 0.27 (30%) in RPBE. These are too few for a pass.", "A lower arrangement may exist. A fragment that is no step's reactant has seldom had such a start.", "Of 161 random states and tops on covered faces, a search twice as long from another seed found one lower by over 0.1 eV for 29 (18%), by 1.12 eV at most, and only a higher one for 25. It found one for 1 of the 2 that had none.", "In 14 random cases with no spin in the narrower cells, VASP's r²SCAN+rVV10 gave the saddles' heights over their two ends within 0.008 eV of this program's on average (1.0% of their mean size), and 0.04 eV at worst."], "outcome": "The top is a saddle that was converged on DFT's forces, with a negative curvature along its mode. DFT relaxations from its two sides gave the structures before and after it. Those could stop at 0.05 eV/Å, so either may be a shelf and no true minimum.", "top_above_the_reactants_eV": {"covered": {"rev-vdW-DF2": 0.07, "r²SCAN+rVV10": 0.08, "optB88-vdW": 0.09}, "clean": {"rev-vdW-DF2": 0.0, "r²SCAN+rVV10": 0.0, "optB88-vdW": 0.0, "RPBE": 0.0}}, "top_above_the_free_molecule_eV": {"covered": {"rev-vdW-DF2": -0.47, "r²SCAN+rVV10": -0.59, "optB88-vdW": -0.46, "RPBE": 0.07, "range": "0.66 eV, 166% of their mean size (0.13 eV without RPBE)", "signs": "differ, but only by RPBE's"}, "clean": {"rev-vdW-DF2": -0.32, "r²SCAN+rVV10": -0.44, "optB88-vdW": -0.34, "RPBE": 0.16}}, "top_above_the_products_eV": {"covered": {"rev-vdW-DF2": 0.69, "r²SCAN+rVV10": 0.83, "optB88-vdW": 0.64, "RPBE": 0.52, "range": "0.31 eV, 46% of their mean size (0.19 eV without RPBE)"}, "clean": {"rev-vdW-DF2": 1.52, "r²SCAN+rVV10": 1.73, "optB88-vdW": 1.44, "RPBE": 1.28}}, "reaction_energy_eV": {"covered": {"rev-vdW-DF2": -0.62, "r²SCAN+rVV10": -0.75, "optB88-vdW": -0.55, "RPBE": -0.48, "range": "0.27 eV, 45% of their mean size (0.20 eV without RPBE)", "signs": "agree"}, "clean": {"rev-vdW-DF2": -1.52, "r²SCAN+rVV10": -1.73, "optB88-vdW": -1.43, "RPBE": -1.29}}, "rise_of_the_top_from_the_clean_face_eV": {"rev-vdW-DF2": -0.15, "r²SCAN+rVV10": -0.15, "optB88-vdW": -0.12, "RPBE": -0.09, "range": "0.06 eV, 47% of their mean size (0.03 eV without RPBE)", "signs": "agree"}, "rates": {"about": "By transition-state theory, at kT/h over the highest in free energy of the top and the two sides, with no tunnelling, diffusion or count of equivalent paths. Where two fragments meet, a constant is per site, and is to be multiplied by both coverages. The adsorbate's atoms vibrate harmonically on a rigid slab, with imaginary modes and those under 50 cm⁻¹ raised to that, which understates the entropy of what is loosely bound. They leave out the layer's own vibrations and the entropy of its arrangements.", "°C": [200, 300, 400], "forward": {"rev-vdW-DF2_zero_point_change_to_the_top_eV": -0.12, "rev-vdW-DF2_prefactor_over_the_top_at_300_°C_per_s": "4.2e+12", "log10_rate_constant_per_s": {"rev-vdW-DF2": [13.0, 13.1, 13.1], "r²SCAN+rVV10": [13.0, 13.0, 13.0], "optB88-vdW": [12.9, 12.9, 12.9], "RPBE": [13.0, 13.1, 13.1], "range": [0.1, 0.2, 0.2], "range_without_RPBE": [0.1, 0.2, 0.2]}}, "backward": {"rev-vdW-DF2_zero_point_change_to_the_top_eV": -0.09, "rev-vdW-DF2_prefactor_over_the_top_at_300_°C_per_s": "1.6e+13", "log10_rate_constant_per_s": {"rev-vdW-DF2": [6.6, 7.9, 8.8], "r²SCAN+rVV10": [5.2, 6.7, 7.7], "optB88-vdW": [7.2, 8.4, 9.1], "RPBE": [8.1, 9.2, 9.9], "range": [2.9, 2.5, 2.2], "range_without_RPBE": [2.0, 1.7, 1.4]}}, "from_the_gas": {"about": "Of an ideal gas that is trapped at every collision, and then either leaves or takes this step, on 15 sites a nm². It assumes a free way to where the path begins, which may be a ready hole in the layer, so the real chance may be orders of magnitude lower.", "collisions_per_site_and_s_at_10_Pa": [13000.0, 12000.0, 11000.0], "log10_chance_per_collision_if_the_way_in_is_free": {"rev-vdW-DF2": [0.0, 0.0, 0.0], "r²SCAN+rVV10": [0.0, 0.0, 0.0], "optB88-vdW": [0.0, 0.0, 0.0], "RPBE": [-2.7, -2.5, -2.2], "range": [2.7, 2.5, 2.2], "range_without_RPBE": [0.0, 0.0, 0.0]}}}, "in_rev-vdW-DF2": {"apart": {"HCl*": "Cl to 1 Rh", "Cl*": "Cl to 3 Rh", "H*": "H to 3 Rh"}, "along_the_path": {"before": {"eV_against_the_top_on_the_structures_mesh": -0.12, "parting_Cl1–H2_Å": 1.3, "bonded": "Cl to 1 Rh"}, "top": {"eV_against_the_top_on_the_structures_mesh": 0.0, "parting_Cl1–H2_Å": 1.59, "bonded": "Cl to 1 Rh; H to 1 Rh"}, "after": {"eV_against_the_top_on_the_structures_mesh": -0.57, "parting_Cl1–H2_Å": 2.86, "bonded": "Cl to 2 Rh; H to 3 Rh"}}, "at_the_top": {"bonds_to_the_slab_Å": {"Cl1–Rh(s)": [2.43], "H2–Rh(s)": [1.81]}, "own_bonds_Å": {"Cl1–H2": 1.59}, "bader_charge_e": -0.11, "bader_charges_e": {"Cl1": -0.31, "H2": 0.2}, "work_function_eV": {"the_layer_alone": 6.07, "with_it": 6.07}, "wavenumbers_cm-1": "397i 63 123 270 398 737", "to_the_nearest_spectators_Å": ["H2–N(l) 2.50", "Cl1–N(l) 4.02", "Cl1–N(l) 4.15"], "structure_Å": "Cl1 0.00 0.00 2.19; H2 0.67 1.15 1.32; Rh(s) -0.15 -0.29 -0.21; Rh(s) 1.21 1.99 -0.18; N(l) 2.57 2.73 0.94; N(l) -1.42 3.57 1.00; N(l) 3.81 -1.10 1.00"}}, "notes": ["The clean face's top is no saddle."], "doubts": ["The barrier to getting through the layer from the gas has no estimate here, and may be what limits this step."], "run_times": ["a search for a fragment's layers with the learned potential PET-MAD (84 atoms): 974 s on 16 vCPUs (AMD EPYC).", "anneals by molecular dynamics, and relaxations with a learned potential, and not DFT (70 atoms): 98 s on one shared H100.", "relaxations with a learned potential, and not DFT (70 atoms): 1 s on one shared H100.", "rev-vdW-DF2 relaxation of a slab in our DFT code, 5 runs (70 atoms): 39 to 108 s each on 16 vCPUs (AMD EPYC, Intel Xeon).", "rev-vdW-DF2 single point on a slab in our DFT code, with a search for lower electronic states, 5 runs (70 to 72 atoms): 44 to 377 s each on 16 vCPUs (AMD EPYC, Intel Xeon).", "a search for a fragment's poses with the learned potential PET-MAD (66 atoms): 140 s on 16 vCPUs (AMD EPYC).", "a search for a step's saddles with the learned potential PET-MAD, 2 runs (66 to 72 atoms): 787 to 1,580 s each on 16 vCPUs (AMD EPYC, Intel Xeon).", "a search for a fragment's poses among spectators with the learned potential PET-MAD (72 atoms): 197 s on 16 vCPUs (Intel Xeon).", "rev-vdW-DF2 search for a saddle and its ends in our DFT code, with the learned potential PET-MAD choosing the steps (72 atoms): 577 s on 16 vCPUs (AMD EPYC).", "r²SCAN+rVV10 single point on a slab in our DFT code, with a search for lower electronic states, 3 runs (70 to 72 atoms): 123 to 325 s each on 16 vCPUs (AMD EPYC, Intel Xeon).", "optB88-vdW single point on a slab in our DFT code, with a search for lower electronic states, 3 runs (70 to 72 atoms): 49 to 123 s each on 16 vCPUs (AMD EPYC, Intel Xeon).", "RPBE single point on a slab in our DFT code, with a search for lower electronic states, 3 runs (70 to 72 atoms): 34 to 42 s each on 16 vCPUs (AMD EPYC).", "rev-vdW-DF2 force constants of an adsorbate by finite differences in our DFT code (72 atoms): 533 s on 16 vCPUs (Intel Xeon)."]}